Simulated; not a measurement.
{"formula": "La2Zn4Ge3Si", "space_group": "P-4m2", "property": "relaxed structure and formation energy", "method": {"name": "r²SCAN", "program": "dft", "known_error": "On alloys and other crystals with few anions or none in our tests, it missed measured formation enthalpies by 0.05 eV per atom and volumes by 1.5% on average. Its competing phases and elements may have used any of our builds. Put on one zero, their energies agreed within 0.13 meV per atom in nine of ten, but about one magnetic run in fifty ended in another state."}, "notes": ["A learned potential took the relaxation's first steps, and DFT finished it. No distortion of lower symmetry was looked for, except any that an order of spins or orbitals brings, so the crystal may be unstable against one.", "The hull is built from a list of measured and predicted phases of these elements, in the same method. Most of those were relaxed by a learned potential and then loosely by DFT, which in a few left the potential's cell as it was.", "The states at the Fermi level are averaged over about 0.1 eV.", "A label such as Zn1 counts that element's sites, in the structure's order.", "Our list of phases has no other structure of this formula, so none was compared."], "values": {"formation_energy_eV_per_atom": -0.487, "energy_above_hull_meV_per_atom": 45, "cohesive_energy_eV_per_atom": 3.49, "band_gap_eV": 0.0, "states_at_fermi_level_per_eV_per_atom": 0.24, "unenhanced_sommerfeld_coefficient_mJ_per_K2_per_mol_of_atoms": 0.56, "density_g_per_cm3": 6.65, "volume_Å3_per_atom": 19.61, "magnetic_order": "none", "dimensions_of_bonding": 3, "is_polar": false, "nearest_neighbours_Å": {"Zn–Ge": 2.45, "Zn–Si": 2.52, "La–Ge": 3.29}, "neighbours": {"La": "6 Ge (2 at 3.29 and 4 at 3.37 Å), 2 Si at 3.29 Å and 8 Zn (4 at 3.36 and 4 at 3.39 Å) [1 more Ge at 3.90 Å]", "Zn1 and Zn2": "4 Ge at 2.59 Å, 4 Zn at 3.13 Å and 4 La at 3.39 Å", "Zn3": "3 Ge (1 at 2.45 and 2 at 2.52 Å), 2 Si at 2.52 Å and 4 La at 3.36 Å", "Ge1": "4 Zn at 2.52 Å, 4 Si at 3.13 Å and 4 La at 3.29 Å", "Ge2": "5 Zn (1 at 2.45 and 4 at 2.59 Å) and 4 La at 3.37 Å [1 more La at 3.90 Å]", "Si": "4 Zn at 2.52 Å, 4 Ge at 3.13 Å and 4 La at 3.29 Å"}, "lowest_mixture_of_other_formulas": [{"formula": "La2Zn6Ge3", "space_group": "P-62m", "share_of_atoms": 0.433, "formation_energy_eV_per_atom": -0.513, "structure_is_from": "the Materials Project"}, {"formula": "La3Zn4Ge4", "space_group": "Immm", "share_of_atoms": 0.4, "formation_energy_eV_per_atom": -0.694, "structure_is_from": "OQMD"}, {"formula": "Si", "share_of_atoms": 0.1}, {"formula": "La2Zn3Ge6", "space_group": "Cmcm", "share_of_atoms": 0.067, "formation_energy_eV_per_atom": -0.484, "structure_is_from": "the Materials Project"}], "energy_above_that_mixture_meV_per_atom": 45}, "structure": {"cell": {"a": 4.43, "c": 9.99}, "sites": [["La", "2g", 0, 0.5, 0.257], ["Zn", "1a", 0, 0, 0], ["Zn", "1b", 0.5, 0.5, 0], ["Zn", "2g", 0, 0.5, 0.6207], ["Ge", "1c", 0.5, 0.5, 0.5], ["Ge", "2g", 0, 0.5, 0.8661], ["Si", "1d", 0, 0, 0.5]], "relaxed_in": "r²SCAN", "before_relaxation": {"source": "a calculated one from the Alexandria database", "space_group": "P-4m2", "cell": {"a": 4.453, "c": 10.075}, "sites": [["La", "2g", 0, 0.5, 0.2584], ["Zn", "1a", 0, 0, 0], ["Zn", "1b", 0.5, 0.5, 0], ["Zn", "2g", 0, 0.5, 0.6208], ["Ge", "1c", 0.5, 0.5, 0.5], ["Ge", "2g", 0, 0.5, 0.8652], ["Si", "1d", 0, 0, 0.5]]}}, "notes_on_the_results": {"notes": ["The formation energy is relative to double hcp La, hcp Zn, diamond Ge and diamond Si.", "No lower state came from starting with parallel spins."]}, "run_times": {"relaxation_and_ground_state": ["The learned potential PET-MAD, first guess at the structure, which DFT may not use (10 atoms): 11 s on 4 vCPUs (AMD EPYC).", "r²SCAN single point, 5 runs (10 atoms): from 11 s (192 k-points, light settings) to 22 s (192 k-points, spin-polarised, light settings) on 4 vCPUs (AMD EPYC), summing to 83 s.", "r²SCAN relaxation (10 atoms, 196 k-points, 7 steps): 27 s on 4 vCPUs (AMD EPYC).", "r²SCAN single point with band energies (10 atoms, 256 k-points, bands at 115 k-points): 11 s on 16 vCPUs (AMD EPYC).", "Together these used 11 vCPU-minutes."]}}